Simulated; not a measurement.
{"formula": "Zr3Rh2IrGa3", "space_group": "P-62m", "property": "Mössbauer parameters", "of": {"nucleus": "193Ir"}, "method": {"name": "r²SCAN", "program": "dft", "known_error": "These runs use's own PAW data, which differ from the ground state's."}, "notes": ["Spin–orbit coupling is left out, which can move the gradients at and beside Ir. In our tests it moved some heavy elements' by next to nothing, and Bi's in Bi₂Se₃ by over half."], "structure": {"cell": {"a": 7.169, "c": 3.442}, "sites": [["Zr", "3f", 0.3962, 0, 0], ["Rh", "2d", "1/3", "2/3", 0.5], ["Ir", "1a", 0, 0, 0], ["Ga", "3g", 0.7315, 0, 0.5]], "relaxed_in": "r²SCAN", "starting_structure": "a calculated one from the Open Quantum Materials Database"}, "values": {"sites": {"Ir": {"isomer_shift_mm_per_s": 0.7, "quadrupole_splitting_mm_per_s": 4.47, "Vzz_1e21_V_per_m2": 29.0, "asymmetry": 0, "Vzz_axis": "along c"}}}, "ground_state": {"method": "r²SCAN", "program": "dft", "energy_above_hull_meV_per_atom": 27, "magnetic_order": "none"}, "notes_on_the_results": {"notes": ["The parameters are for atoms at rest. Velocities are for the γ ray of 73 keV. The splitting has the sign of eQVzz, for the ground level's tabulated quadrupole moment Q of +751 mb (Stone, IAEA, INDC(NDS)-0833, 2021).", "By Löwdin's projections in the DFT code, Ir's d orbitals hold 8.05 electrons, and dxy + dx²−y² − (dxz + dyz)/2 − dz² is 0.00, with z along the axis of Vzz. These counts move charge from anions to cations, so they compare only between sites with like neighbours, and to about 0.03 electron. A positive imbalance makes Vzz more positive, but uneven p orbitals, which aren't counted, often outweigh it.", "The isomer shift is against Ir metal, from the density at the nucleus by a straight line that is fitted to the measured shifts of 7 sites. So few sites make the known error itself unsure, and five of them are complex ions, which we calculated in salts of our own choice."]}, "run_times": {"this_property": ["r²SCAN single point with electric field gradients (9 atoms, 3,456 k-points): 59 s on 4 vCPUs (Intel Xeon).", "r²SCAN single point with electric field gradients on a coarser k-mesh as a check (9 atoms, 1,539 k-points): 77 s on 4 vCPUs (Intel Xeon).", "r²SCAN single point (9 atoms, 686 k-points): 26 s on 4 vCPUs (AMD EPYC).", "Together these used 11 vCPU-minutes."]}}